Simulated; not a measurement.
{"formula": "PtS", "space_group": "P4_2/m", "property": "point defect", "of": {"defect": "O on S's site"}, "method": {"name": "r²SCAN supercell at one k-point, searched from several starting structures in PBEsol, corrected for its size, and set against HSE06's band edges", "program": "VASP 6.6.1, with our DFT code for the band edges and the permittivity, and pydefect 0.10.1 for the correction", "known_error": "This sort of defect wasn't checked systematically, but donors' levels deeper than 0.1 eV were 0.4 eV from measured ones on average, and anion vacancies' 0.6 eV; formation energies were 0.5 eV off for Schottky and Frenkel pairs, nearly all in halides, and a like calculation of neutral oxygen vacancies was 0.8 eV off."}, "notes": ["Charges from +2 to −2 were calculated, in a supercell of 64 atoms whose images lie 11.3 Å apart. There, at one mean-value k-point, away from Γ, VASP relaxed 14 defect structures with PBEsol, and then, with r²SCAN, the best at each charge that the defect held. A relaxation stops, often at its first step in the second functional, once it is predicted to gain under 4 meV more in the first or 8 meV in the second, and that gain is counted. One that runs out of steps may have up to 50 meV left. The size correction (after Kumagai and Oba) uses a static permittivity of 15.3 to 15.9 by axis, from our DFT code's perturbation theory with r²SCAN. That functional gives this crystal a direct gap of only 0.54 eV, so the permittivity is a rough one, from a coarse k-mesh that avoids the points of high symmetry.", "O₂ is taken as no richer than at 1000 K and 1 bar, and all else is at 0 K.", "An electron that might trap itself beside it wasn't sought. Only the nearest neighbours are listed, so longer bonds may be left out.", "The remaining notes are on the crystal's structure and ground state.", "A real form can lie above another if it is made at high pressure or temperature. DFT can also misrank two forms, as r²SCAN puts rutile above anatase, and hcp Co above bcc."], "caution": "The crystal's structure or ground state is in some doubt; see the notes after the results.", "values": {"host_band_gap_eV": 1.25, "stable_charges": [0], "transition_levels": [], "formation_energy_with_fermi_level_at_valence_band_top_eV": {"0": 0.9}, "formation_energy_with_fermi_level_in_mid_gap_eV": 0.9, "growth_for_these_energies": {"favours_the_defect": "most", "chemical_potentials_from_elements_at_0_K_eV": {"O": -1.22, "S": -1.02}, "in_equilibrium_with": ["elemental Pt", "solid PtSO₄ from OQMD"]}}, "structure": {"cell": {"a": 6.45, "c": 6.616}, "sites": [["Pt", "2c", 0, 0.5, 0], ["Pt", "2e", 0, 0, 0.25], ["Pt", "4j", 0.4709, 0.2556, 0], ["S", "8k", 0.1937, 0.3072, 0.2269]], "relaxed_in": "r²SCAN", "starting_structure": "a calculated one from the Materials Project"}, "ground_state": {"method": "r²SCAN", "program": "our DFT code", "energy_above_hull_meV_per_atom": 36, "magnetic_order": "none"}, "notes_on_the_results": {"notes": ["Aligned by the mean electrostatic potential, HSE06's valence-band top lies 0.56 eV below r²SCAN's, and its conduction-band bottom 0.30 eV above r²SCAN's, whose gap is 0.39 eV with the supercell's settings. These values leave out spin–orbit coupling, which narrows the ground state's gap by 0.07 eV. Unless it is said below, a deep level stays put while those edges move, so its depth changes by that edge's shift.", "The defect is neutral at every Fermi level, with no level in the gap.", "At a charge of 0, it has 4 Pt at 2.17 to 2.29 Å, where S had 4 Pt at 2.32 to 2.36 Å.", "The remaining notes are on the crystal's structure and ground state.", "The crystal lies 36 meV per atom above another structure of this formula, a measured one (COD 1011334) in space group P4_2/mmc.", "In r²SCAN, a gap as narrow as this crystal's is often half the real one, or less."]}, "run_times": {"this_property": ["Our DFT code, r²SCAN single point (16 atoms, 36 k-points): 6 s on 4 vCPUs (AMD EPYC).", "Our DFT code, HSE06 single point with band energies (16 atoms, 54 k-points, bands at 5 k-points): 1.7 min on 16 vCPUs (AMD EPYC).", "Our DFT code, r²SCAN single point with band energies (16 atoms, 5×5×5 k-mesh, bands at 4 k-points): 14 s on 4 vCPUs (AMD EPYC).", "Our DFT code, r²SCAN DFPT permittivity and Born charges with their ground state (16 atoms, 32 k-points): 2.5 min on 16 vCPUs (AMD EPYC).", "Our DFT code, r²SCAN DFPT Γ-point phonons with their ground state (16 atoms, 32 k-points): 10 min on 16 vCPUs (AMD EPYC).", "pydefect, finite-size charge corrections, 14 runs: 1 to 3 s each on 4 vCPUs, summing to 20 s.", "Its runs, timed or not, include those on the perfect crystal, and any on an element, but not those behind its hull of competing phases."]}}